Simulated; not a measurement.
{"formula": "MnIn2Zr2Se6", "space_group": "C2/m", "property": "refractive index and optical absorption", "method": {"name": "r²SCAN+rVV10 by independent particles, moved to HSE06's gap, without excitons, local fields, phonons or spin–orbit coupling", "program": "dft", "known_error": "We have no test on magnets, and in our tests on 54 other crystals with direct gaps over 1.2 eV, it missed the refractive index measured below the gap by 3% on average."}, "notes": ["In a magnet one shift for all transitions is crude, and those within an ion's own shell, which colour many such crystals, are missing.", "Spin–orbit coupling, which is left out, may change the gap and this spectrum.", "HSE06 can hold up moments and open a false gap in a compound that is really a metal, as many with one d electron or a mixed valence are.", "The onsets share the error of HSE06's gap. In our tests on eight chalcogenides of divalent manganese, HSE06 missed the measured gap by 0.3 eV on average, and was about 1 eV too narrow in the one oxide.", "The remaining notes are on the crystal's structure and ground state.", "r²SCAN+rVV10 can choose the wrong magnetic order, or give one to a crystal that really has none."], "caution": "The crystal's structure or ground state is in some doubt; see the notes after the results.", "values": {"refractive_index_at_long_wavelengths": 3.49, "electronic_permittivity": 12.2, "refractive_index_at_589_nm": 3.44, "refractive_index_at_589_nm_by_polarisation": {"nearly perpendicular to the ab plane": 3.29, "at 6° from b": 3.43, "at 6° from a": 3.65}, "birefringence_at_long_wavelengths": 0.412, "birefringence_at_589_nm": 0.363, "abbe_number": null, "onset_of_direct_absorption_at_1_per_μm_eV": 1.07, "onset_above_band_gap_eV": 0.62, "onset_of_direct_absorption_at_10_per_μm_eV": 1.53, "direct_absorption_at_589_nm_per_μm": 23, "efficiency_of_an_ideal_solar_cell_0.5_μm_thick_by_direct_absorption_percent": 8.2}, "structure": {"cell": {"a": 6.644, "b": 11.487, "c": 7.88, "beta": 106.2}, "sites": [["Mn", "2a", 0, 0, 0], ["In", "4h", 0, 0.1661, 0.5], ["Zr", "4g", 0, 0.3326, 0], ["Se", "4i", 0.267, 0, 0.7969], ["Se", "8j", 0.2379, 0.1681, 0.2067]], "relaxed_in": "r²SCAN+rVV10", "starting_structure": "a calculated one from the Alexandria database"}, "ground_state": {"method": "r²SCAN+rVV10", "program": "dft", "energy_above_hull_meV_per_atom": 49, "magnetic_order": "antiferromagnetic"}, "notes_on_the_results": {"notes": ["Every transition is moved up by 0.31 eV, which makes the least direct gap 0.62 eV, as in HSE06. The band gap in HSE06 is 0.45 eV, and without phonons nothing is absorbed between the two.", "The transition across r²SCAN+rVV10's least direct gap is weak: its Kane energy 2|p|²/m is 0.01 eV, as a mean over polarisations. The first transition at that point whose mean Kane energy is 1 eV or more lies 1.74 eV higher.", "Direct absorption that is under 1 per μm, but can still matter in a thick piece, begins at the least direct gap of 0.62 eV.", "Some polarisation reaches 1 per μm at 1.03 eV, and at 1.40 eV all of them do, a spread of 0.37 eV. The first polarisation lies at 38° from c and the last along b, 85° apart.", "Up to 8 eV, the mean ε₂, smoothed by 0.1 eV, has peaks of 8.9 at 1.9 eV, 13 at 3.1 eV and 11 at 4.5 eV.", "Light of 589 nm lies above the direct gap, so the index there is the real part of a complex one, which we haven't tested and which can change fast with the wavelength. The mean index doesn't rise from 656 nm to 486, where it is 3.81 and 3.63, so it has no Abbe number.", "Sunlight (AM1.5G) offers 66.8 mA/cm² above the band gap of 0.45 eV, of which a film 500 nm thick on a mirror, with no reflection at its front, absorbs 46.6 by direct transitions. With only the radiative loss of a perfect absorber with that gap, a film's efficiency would be 8.2%.", "The remaining notes are on the crystal's structure and ground state.", "Calculated moments can open a gap as narrow as this crystal's in one that is really a metal, as r²SCAN's do in TaSe₂, though a real gap may also be wider."]}, "run_times": {"this_property": ["HSE06 single point with band energies, 2 runs (22 atoms, 18 k-points, bands at 7 k-points, spin-polarised): 83 to 84 s each on 32 vCPUs (AMD EPYC).", "PBEsol+U single point, 2 runs (22 atoms, 8 k-points, spin-polarised): 24 s each on 4 vCPUs (AMD EPYC).", "PBEsol+U search for the lowest filling of the orbitals (22 atoms, 8 k-points, spin-polarised, light settings): 42 s on 4 vCPUs (AMD EPYC).", "HSE06 single point with band energies (22 atoms, 18 k-points, bands at 7 k-points, spin-polarised): 14 min on 32 vCPUs (AMD EPYC).", "r²SCAN+rVV10 single point with independent-particle optics (22 atoms, 192 k-points, 295 bands, k·p interpolation between the k-points, spin-polarised): 8.2 min on 16 vCPUs (AMD EPYC).", "r²SCAN+rVV10 single point with independent-particle optics (22 atoms, 192 k-points, 1 k-point for the optics, 58 empty bands, spin-polarised): 3.1 min on 16 vCPUs (AMD EPYC).", "Together these used 12 vCPU-hours."]}}